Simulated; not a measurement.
{"formula": "TlGaCr2O8", "space_group": "P-3m1", "property": "refractive index and optical absorption", "method": {"name": "r²SCAN by independent particles, moved to HSE06's gap, without excitons, local fields, phonons or spin–orbit coupling", "program": "dft", "known_error": "In our tests on 54 crystals with direct gaps over 1.2 eV, it missed the refractive index measured below the gap by 3% on average, while Abbe numbers were about a quarter too high, and absorption near the edge was often only half the measured."}, "notes": ["If p, d or f levels of Tl form a band edge, spin–orbit coupling mixes them, which can brighten a weak or forbidden transition, though not one that parity forbids.", "The chromate ion also absorbs light below this gap, by an excitation within the ion, so the gap is no edge of absorption. The onsets and the Abbe number are then too high, and the index too low.", "The onsets share the error of HSE06's gap. We have no test on chromates, and in our tests on 35 oxides of other early transition metals with wide gaps, HSE06 lay 1.0 eV above the measured edge of absorption on average.", "The remaining notes are on the crystal's structure and ground state.", "In a chromate or an alkali metal's vanadate, the gap in r²SCAN can be too wide, as four were by 15 to 23% in our tests."], "structure": {"cell": {"a": 5.404, "c": 7.384}, "sites": [["Tl", "1a", 0, 0, 0], ["Ga", "1b", 0, 0, 0.5], ["Cr", "2d", "1/3", "2/3", 0.2713], ["O", "2d", "1/3", "2/3", 0.0547], ["O", "6i", 0.1658, 0.8342, 0.3411]], "relaxed_in": "r²SCAN", "starting_structure": "a calculated one from the Alexandria database"}, "values": {"refractive_index_at_long_wavelengths": 2.09, "electronic_permittivity": 4.36, "refractive_index_at_589_nm": 2.18, "birefringence_at_long_wavelengths": 0.007, "birefringence_at_589_nm": 0.002, "abbe_number": 15, "onset_of_direct_absorption_at_1_per_μm_eV": 3.99, "onset_above_band_gap_eV": 0.1, "onset_of_direct_absorption_at_10_per_μm_eV": 4.09, "direct_absorption_at_589_nm_per_μm": 0, "efficiency_of_an_ideal_solar_cell_0.5_μm_thick_by_direct_absorption_percent": 0.0}, "ground_state": {"method": "r²SCAN", "program": "dft", "energy_above_hull_meV_per_atom": 13, "magnetic_order": "none"}, "notes_on_the_results": {"notes": ["Every transition is moved up by 1.07 eV, which makes the least direct gap 3.92 eV, as in HSE06. The band gap in HSE06 is 3.89 eV, and without phonons nothing is absorbed between the two.", "The transition across r²SCAN's least direct gap, at A, is forbidden or nearly so: its Kane energy 2|p|²/m is under 0.01 eV. The first transition at that point whose mean Kane energy is 1 eV or more lies 0.43 eV higher.", "The polarisations' onsets lie close together: their spread, from where one reaches 1 per μm to where all do, is 0.03 eV.", "Up to 11 eV, the mean ε₂, smoothed by 0.1 eV, has 6 peaks, of which the lowest in energy and the most prominent are 7.0 at 4.5 eV, 5.6 at 6.8 eV, 5.2 at 7.7 eV and 5.6 at 9.2 eV.", "The remaining notes are on the crystal's structure and ground state.", "The crystal lies 13 meV per atom above another structure of this formula, one from our own calculations in space group C2/m."]}, "run_times": {"this_property": ["HSE06 single point with band energies (12 atoms, 75 k-points, bands at 5 k-points): 24 s on 16 vCPUs (Intel Xeon).", "r²SCAN single point with independent-particle optics (12 atoms, 100 k-points, 101 bands, k·p interpolation between the k-points): 32 s on 4 vCPUs (Intel Xeon).", "r²SCAN single point with independent-particle optics (12 atoms, 100 k-points, 1 k-point for the optics, 31 empty bands): 13 s on 4 vCPUs (Intel Xeon).", "Together these used 9.4 vCPU-minutes."]}}